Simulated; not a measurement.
{"step": "RhCl(CO)2* + BH2* → Rh(CO)2* + BH2Cl*", "face": "Rh(211)", "about": "Part of a network of reactions for the thermal atomic layer deposition of Rh on itself. The slab was cut from the crystal at rev-vdW-DF2's lattice (a = 3.811 Å), and is 8.4 Å thick, with its lowest 50% of atoms held. It has (111) terraces three atoms wide, between (100) steps. In rev-vdW-DF2's tests of this slab with Cl, CO and an adatom, a finer k-mesh than the energies' moved an energy of adsorption by up to 0.02 eV (1.3%), a wider cell (where the site was the same) by 0.006 eV (0.4%), and more held layers by 0.03 eV (1.7%), where the percentages are of those energies' mean size. The clean slab has no moment in rev-vdW-DF2, but r²SCAN+rVV10 has a magnetic state that is 2 meV an atom lower, which isn't used.", "method": "Plane-wave PAW DFT in our DFT code. rev-vdW-DF2 made the structures and vibrations, from starts that learned potentials proposed, and r²SCAN+rVV10, optB88-vdW and RPBE are single points on those structures. optB88-vdW is close kin to rev-vdW-DF2, so their agreement shows little, and RPBE has no dispersion, so it binds large fragments too weakly. A star marks what is adsorbed. Each fragment is alone in its cell on a clean face, where a film that grows is crowded and rough. Energies are electronic, with no zero-point energy unless they say so. The slab is Rh72, with its lowest 36 atoms held, in a cell of 1.07 nm² by 25 Å, with a dipole correction. Its k-mesh is 2×2 shifted for structures and 3×3 for energies, which are extrapolated from a Gaussian smearing of 0.2 eV. Each energy had a search for lower electronic states. rev-vdW-DF2's also tested for a magnet, and the other methods have spin only where it found one. Wavenumbers are with the slab held still, so by the reduced mass the stretch of a bond to one of its atoms is too low, by up to about half where that atom is much the lighter. Reactants and products are each at their lowest found, and apart, from runs that aren't among those timed here. For a metal complex that any cycle doses, a whole silane, H2, O2, O3 and N2O, that is only among the forms in which it lands from the gas. Atoms count as bonded within 1.22 times the sum of their covalent radii plus 0.1 Å, and hollows of different stacking aren't told apart.", "search": "The learned potential PET-MAD began 18 scans and 40 guesses with the bonds half made, and refined the lowest, which it also tried at 24 other places. Another learned potential climbed from 32 copies of the lowest tops. DFT tried 2 of the lowest paths, and a lower one may exist. Moves between sites and conformers are taken to be faster than the step. One calculator jumped between all these structures, which is the likely cause of any warning on its trajectory's energy.", "known_errors": ["Against 15 barriers of small molecules on Ru, Rh, Ir and NiAl, derived from measurements (three are those of functionals that match molecular beams, one of them RPBE), the mean absolute error was 0.41 eV (46% of the mean size) in rev-vdW-DF2, 0.50 (55%) in r²SCAN+rVV10, 0.35 (39%) in optB88-vdW and 0.16 (18%) in RPBE. On average rev-vdW-DF2 put the 7 from the gas 0.56 eV (77%) too low, the 5 splittings on the surface 0.29 eV (31%) too low and the 3 recombinations 0.28 eV (22%) too high. In rev-vdW-DF2, 29 differences between them of over 0.2 eV (0.87 on average) were 58% off, and 86% had the right sign. So rev-vdW-DF2 missed our pass mark (0.2 eV and 25%, with differences under 50% off and 85% right in sign). RPBE met it. Trends between faces are barely tested. No measured case had a halogen, a precursor or a large ligand, or was on Mo or a silicide.", "In all 26 whole reactions that were checked against tabulated enthalpies (of metal halides, carbonyls and RuO₄), all four methods put the way from the gaseous precursor to the film too far uphill, by a mean 1.6 to 1.9 eV a molecule (47% to 57% of the mean size). Their spread doesn't show this error, and how it's shared among the steps is unknown.", "A random 162 steps were searched again on PET-MAD alone, about three times as hard and from another seed. In rev-vdW-DF2 its top was over 0.1 eV lower (about 14% of a typical barrier) in 24, and that much higher in 11. Only 10 of the lower ones were converged saddles that lead to the products, and those were at most 0.5 eV lower.", "As a test of the program alone, VASP made r²SCAN+rVV10 single points on the same structures for 1099 steps of smaller fragments without spin. Its barriers differed from our DFT code's by a mean 0.004 eV (0.6% of their mean size), and by at most 0.03."], "outcome": "The top is a saddle that was converged on DFT's forces, with a negative curvature along its mode. DFT relaxations from its two sides gave the structures before and after it. Those could stop at 0.05 eV/Å, so either may be a shelf and no true minimum.", "top_above_the_reactants_eV": {"rev-vdW-DF2": 0.89, "r²SCAN+rVV10": 0.99, "optB88-vdW": 0.79, "RPBE": 0.71, "range": "0.28 eV, 33% of their mean size (0.20 eV without RPBE)"}, "reaction_energy_eV": {"rev-vdW-DF2": 0.17, "r²SCAN+rVV10": 0.21, "optB88-vdW": 0.16, "RPBE": 0.08, "range": "0.13 eV, 84% of their mean size (0.05 eV without RPBE)", "signs": "agree"}, "rates": {"about": "By transition-state theory, at kT/h over the highest in free energy of the top and the two sides, with no tunnelling, diffusion or count of equivalent paths. Where two fragments meet, a constant is per site, and is to be multiplied by both coverages. The adsorbate's atoms vibrate harmonically on a rigid slab, with imaginary modes and those under 50 cm⁻¹ raised to that, which understates the entropy of what is loosely bound.", "°C": [200, 300, 400], "forward": {"rev-vdW-DF2_zero_point_change_to_the_top_eV": 0.07, "rev-vdW-DF2_prefactor_over_the_top_at_300_°C_per_s": "4.5e+12", "log10_rate_constant_per_s": {"rev-vdW-DF2": [2.4, 4.2, 5.5], "r²SCAN+rVV10": [1.4, 3.3, 4.7], "optB88-vdW": [3.5, 5.1, 6.2], "RPBE": [4.3, 5.8, 6.8], "range": [2.9, 2.5, 2.1], "range_without_RPBE": [2.1, 1.8, 1.5]}}, "backward": {"rev-vdW-DF2_zero_point_change_to_the_top_eV": 0.0, "rev-vdW-DF2_prefactor_over_the_top_at_300_°C_per_s": "2.7e+13", "log10_rate_constant_per_s": {"rev-vdW-DF2": [5.7, 7.1, 8.1], "r²SCAN+rVV10": [5.0, 6.5, 7.6], "optB88-vdW": [6.7, 7.9, 8.8], "RPBE": [6.6, 7.8, 8.7], "range": [1.7, 1.4, 1.2], "range_without_RPBE": [1.7, 1.4, 1.2]}}}, "in_rev-vdW-DF2": {"apart": {"RhCl(CO)2*": "Rh to 5 Rh; C to 1 Rh (×2); Cl to 3 Rh", "BH2*": "B to 5 Rh; H to 2 Rh; H to 1 Rh", "Rh(CO)2*": "Rh to 5 Rh; C to 2 Rh; C to 1 Rh", "BH2Cl*": "B to 3 Rh; H to 1 Rh (×2); Cl to 1 Rh"}, "along_the_path": {"before": {"eV_against_the_top_on_the_structures_mesh": -0.38, "parting_Rh1–Cl6_Å": 2.38, "forming_Cl6–B7_Å": 2.97, "bonded": "Rh to 5 Rh; C to 1 Rh (×2); Cl to 1 Rh; B to 3 Rh; H to 1 Rh"}, "top": {"eV_against_the_top_on_the_structures_mesh": 0.0, "parting_Rh1–Cl6_Å": 2.89, "forming_Cl6–B7_Å": 2.19, "bonded": "Rh to 5 Rh; C to 1 Rh (×2); Cl to 1 Rh; B to 3 Rh; H to 1 Rh"}, "after": {"eV_against_the_top_on_the_structures_mesh": -0.36, "parting_Rh1–Cl6_Å": 3.76, "forming_Cl6–B7_Å": 1.85, "bonded": "Rh to 5 Rh; C to 1 Rh (×2); Cl to 1 Rh; B to 3 Rh; H to 1 Rh (×2)"}}, "at_the_top": {"bonds_to_the_slab_Å": {"Rh1–Rh(s)": [2.64, 2.65, 2.67, 2.71, 2.71], "C2–Rh(s)": [1.99], "C4–Rh(s)": [2.0], "Cl6–Rh(s)": [2.36], "B7–Rh(s)": [2.1, 2.17, 2.31], "H8–Rh(s)": [1.72]}, "own_bonds_Å": {"Rh1–C2": 2.01, "C2–O3": 1.18, "Rh1–C4": 2.01, "C4–O5": 1.18, "Cl6–B7": 2.19, "B7–H8": 1.37, "B7–H9": 1.21}, "bader_charge_e": -0.47, "bader_charges_e": {"Rh1": 0.26, "C2": 0.83, "O3": -1.07, "C4": 0.81, "O5": -1.08, "Cl6": -0.4, "B7": 1.0, "H8": -0.31, "H9": -0.52}, "work_function_eV": {"clean": 5.15, "with_it": 5.71}, "d_band_centre_of_the_bonded_atoms_when_clean_eV": -1.75, "largest_move_of_a_slab_atom_Å": 0.21, "wavenumbers_cm-1": "198i 31 45 61 84 117 135 149 185 200 249 299 306 344 352 369 378 404 409 515 612 787 1240 1690 1793 1812 2478", "structure_Å": "Rh1 0.00 0.00 0.87; C2 0.74 -1.74 1.54; O3 1.46 -2.02 2.43; C4 1.05 1.61 1.45; O5 1.27 2.15 2.48; Cl6 -2.35 -0.54 2.46; B7 -4.22 -0.68 1.32; H8 -4.73 0.53 1.70; H9 -4.80 -1.56 1.90; Rh(s) 1.07 -0.78 -1.42; Rh(s) -1.06 0.95 -1.43; Rh(s) 1.39 1.78 -0.51; Rh(s) -2.43 -0.82 0.11; Rh(s) -0.32 -2.57 0.08; Rh(s) -4.88 -1.66 -0.67; Rh(s) -4.57 0.95 0.05"}}, "run_times": ["a search for a fragment's poses with the learned potential PET-MAD (78 atoms): 1,270 s on 16 vCPUs (AMD EPYC).", "a search for a step's saddles with the learned potential PET-MAD (81 atoms): 1,773 s on 16 vCPUs (AMD EPYC).", "rev-vdW-DF2 search for a saddle and its ends in our DFT code, with the learned potential PET-MAD choosing the steps, 2 runs (81 atoms): 584 to 872 s each on 16 vCPUs (Intel Xeon).", "rev-vdW-DF2 relaxation of a slab in our DFT code (72 atoms): 34 s on 16 vCPUs (AMD EPYC).", "rev-vdW-DF2 single point on a slab in our DFT code, with a search for lower electronic states, 3 runs (72 to 81 atoms): 25 to 638 s each on 16 vCPUs (AMD EPYC, Intel Xeon).", "r²SCAN+rVV10 single point on a slab in our DFT code, with a search for lower electronic states, 2 runs (72 to 81 atoms): 122 to 296 s each on 16 vCPUs (AMD EPYC, Intel Xeon).", "optB88-vdW single point on a slab in our DFT code, with a search for lower electronic states, 2 runs (72 to 81 atoms): 38 to 56 s each on 16 vCPUs (AMD EPYC).", "RPBE single point on a slab in our DFT code, with a search for lower electronic states, 2 runs (72 to 81 atoms): 29 to 59 s each on 16 vCPUs (AMD EPYC).", "searches for saddles and their ends with a learned potential, and not DFT (81 atoms): 39 s on one shared H100.", "rev-vdW-DF2 force constants of an adsorbate by finite differences in our DFT code, 2 runs (81 atoms): 776 to 913 s each on 16 vCPUs (Intel Xeon)."]}